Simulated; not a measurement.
{"formula": "Fe15Rh", "space_group": "Pm-3m", "property": "plasma frequency and Fermi velocity", "method": {"name": "r²SCAN", "program": "The DFT code and BoltzTraP2 26.3.1", "known_error": "In our tests on 28 metals, its plasma frequencies missed the measured ones by 13% in the median and were mostly too high, most of all in the magnets Fe and FeSn, at 1.7 and 2.6 times the measured."}, "notes": ["BoltzTraP2 interpolated the bands from 280 irreducible k-points. The sums over the Fermi surface are at 300 K, without spin–orbit coupling. The plasma frequency is Drude's, unscreened. All electrons are taken to have one mean free path λ, which isn't calculated. Correlations that make electrons heavier are left out.", "These are the figures of the magnetic order that is given, and can change much with that order.", "The remaining notes are on the crystal's structure and ground state.", "r²SCAN puts the magnetic metals Cr, Fe and Co too low in energy beside many of their compounds, so one that has been made can seem unstable, most of all where that element is among its competing phases.", "r²SCAN can give a metal moments that are too large, or that the real one lacks, and can choose the wrong order."], "caution": "The crystal's structure or ground state is in some doubt; see the notes after the results.", "values": {"plasma_frequency_eV": 5.53, "rms_fermi_velocity_1e5_m_per_s": 4.26, "resistivity_times_mean_free_path_1e-16_ohm_m2": 9.0, "spin_polarisation_of_current_percent": 42}, "structure": {"cell": {"a": 5.758}, "sites": [["Fe", "1a", 0, 0, 0], ["Fe", "3c", 0, 0.5, 0.5], ["Fe", "3d", 0.5, 0, 0], ["Fe", "8g", 0.2473, 0.2473, 0.2473], ["Rh", "1b", 0.5, 0.5, 0.5]], "relaxed_in": "r²SCAN", "starting_structure": "a guess, made by putting other elements into another crystal's structure, and relaxing or resizing it with learned potentials"}, "ground_state": {"method": "r²SCAN", "program": "dft", "energy_above_hull_meV_per_atom": 3, "magnetic_order": "ferromagnetic"}, "notes_on_the_results": {"notes": ["The mean plasma frequency is 4.65 eV for the majority spin and 2.99 eV for the minority spin, which add in squares. In these sums the two spins have 0.13 and 0.64 states per eV and atom, with root-mean-square velocities of 8.65 and 2.53 × 10⁵ m/s. With one relaxation time, the current's spin polarisation is 42%, in favour of the majority spin.", "The remaining notes are on the crystal's structure and ground state.", "The ground state leaves out spin–orbit coupling, which is strong on Rh, and can change or remove the moments, and with them the order and any gap."]}, "run_times": {"this_property": ["r²SCAN single point with band energies, 11 runs (16 atoms, 1,024 k-points, spin-polarised): from 16 s (bands at 28 k-points) to 50 s (bands at 140 k-points) on 16 vCPUs, summing to 6.7 min.", "BoltzTraP2, band interpolation and Boltzmann transport, 4 runs (16 atoms, 28 bands): from 23 s (28 irreducible k-points) to 34 s (140 irreducible k-points) on 4 vCPUs (Intel Xeon), summing to 1.8 min.", "Together these used 1.9 vCPU-hours."]}}